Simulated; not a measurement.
{"formula": "CaSc2Mg3", "space_group": "P4/mmm", "property": "plasma frequency and Fermi velocity", "method": {"name": "r²SCAN", "program": "The DFT code and BoltzTraP2 26.3.1", "known_error": "In our tests on 28 metals, its plasma frequencies missed the measured ones by 13% in the median and were mostly too high, most of all in the magnets Fe and FeSn, at 1.7 and 2.6 times the measured."}, "notes": ["BoltzTraP2 interpolated the bands from 200 irreducible k-points. The sums over the Fermi surface are at 300 K, without spin–orbit coupling. The plasma frequency is Drude's, unscreened. All electrons are taken to have one mean free path λ, which isn't calculated. Correlations that make electrons heavier are left out.", "These are the figures of the magnetic order that is given, and can change much with that order."], "caution": "The crystal's structure or ground state is in some doubt; see the notes after the results.", "structure": {"cell": {"a": 3.671, "c": 11.448}, "sites": [["Ca", "1a", 0, 0, 0], ["Sc", "2g", 0, 0, 0.3475], ["Mg", "1d", 0.5, 0.5, 0.5], ["Mg", "2h", 0.5, 0.5, 0.1941]], "relaxed_in": "r²SCAN", "starting_structure": "a calculated one from the Alexandria database"}, "values": {"plasma_frequency_eV": 3.31, "rms_fermi_velocity_1e5_m_per_s": 3.92, "resistivity_times_mean_free_path_1e-16_ohm_m2": 18.6, "lowest_plasma_frequency_eV": 3.12, "highest_plasma_frequency_eV": 3.39, "resistivity_times_mean_free_path_along_best_axis_1e-16_ohm_m2": 17.6, "resistivity_times_mean_free_path_along_worst_axis_1e-16_ohm_m2": 20.9}, "ground_state": {"method": "r²SCAN", "program": "dft", "energy_above_hull_meV_per_atom": 40, "magnetic_order": "antiferromagnetic"}, "notes_on_the_results": {"notes": ["The plasma frequency is 3.39 eV in the ab plane and 3.12 along c, with a root mean square of 3.31. On their own k-mesh, these sums have 0.70 states per eV and atom at the Fermi level.", "The resistivity times λ is 17.6 × 10⁻¹⁶ Ω m² in the ab plane and 20.9 along c, with a harmonic mean of 18.6.", "The remaining notes are on the crystal's structure and ground state.", "Only some starts reach its moments, and DFT often gives such a metal moments that the real one lacks, so this one's may not be real."]}, "run_times": {"this_property": ["r²SCAN single point with band energies, 5 runs (12 atoms, 392 k-points, spin-polarised): from 25 s (bands at 42 k-points) to 64 s (bands at 320 k-points) on 16 vCPUs, summing to 3.6 min.", "BoltzTraP2, band interpolation and Boltzmann transport, 3 runs (12 atoms, 24 bands): from 7 s (200 irreducible k-points) to 9 s (84 irreducible k-points) on 4 vCPUs (Intel Xeon), summing to 24 s.", "Together these used 60 vCPU-minutes."]}}